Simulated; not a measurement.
{"formula": "Mg3FeAl8Si10O36", "space_group": "C2", "property": "surface energy and band edges", "of": {"face": "(1 1 1)", "terminations": ["O, with half a plane of O at 0.34 Å and Fe at 0.92 Å beneath it as cut", "O, with half a plane of O at 0.39 Å and Mg at 0.95 Å beneath it as cut"]}, "method": {"name": "r²SCAN+U (U = 2.5 eV on Fe) on a slab", "program": "dft"}, "notes": ["The cut isn't flat, but goes round some atoms.", "The cut breaks 4.8 Al–O (1.72 to 1.78 Å), 1.6 Si–O (1.64 Å), 0.8 Fe–O (2.18 Å) and 0.8 Mg–O (2.12 Å) bonds per nm², for the two new faces together.", "The slab's two sides differ, so its energy and stress are their means, and any pair of numbers is in the order of the terminations.", "The slab is bare and stoichiometric. A learned potential (PET-OMat) chose its cut and starting positions, from which r²SCAN+U relaxed it, with its middle held.", "The remaining notes are on the crystal's structure and ground state.", "In our tests on oxides, the gap in r²SCAN with a U missed measured ones by 0.5 eV on average, and was about as often too wide as too narrow.", "r²SCAN+U can choose the wrong magnetic order, or give one to a crystal that really has none."], "caution": "Some of these results are doubtful; see the notes after them.", "structure": {"cell": {"a": 9.755, "b": 17.137, "c": 9.352, "beta": 89.9}, "sites": [["Mg", "2a", 0, 0.0002, 0], ["Mg", "2a", 0, 0.3251, 0], ["Mg", "2b", 0, 0.3253, 0.5], ["Fe", "2b", 0, -0.0002, 0.5], ["Al", "4c", 0.1917, 0.2133, 0.7506], ["Al", "4c", 0.1923, 0.1122, 0.2495], ["Al", "4c", 0.247, 0.412, 0.5005], ["Al", "4c", 0.2508, 0.4122, 1.0003], ["Si", "2a", 0, 0.1627, 0], ["Si", "2b", 0, 0.1645, 0.5], ["Si", "4c", 0.0789, 0.4699, 0.7518], ["Si", "4c", 0.0779, 0.8543, 0.2496], ["Si", "4c", 0.236, 0.5274, 0.2486], ["Si", "4c", 0.2378, 0.7979, 0.7497], ["O", "4c", 0.0773, 0.4998, 0.2438], ["O", "4c", 0.0803, 0.8278, 0.7485], ["O", "4c", 0.0831, 0.1004, 0.0993], ["O", "4c", 0.083, 0.2263, 0.6002], ["O", "4c", 0.0838, 0.2252, 0.9016], ["O", "4c", 0.0864, 0.1026, 0.4031], ["O", "4c", 0.1006, 0.415, 0.61], ["O", "4c", 0.1039, 0.4147, 0.8922], ["O", "4c", 0.1023, 0.9097, 0.1091], ["O", "4c", 0.1055, 0.9073, 0.3928], ["O", "4c", 0.1876, 0.539, 0.7502], ["O", "4c", 0.1835, 0.7838, 0.2473], ["O", "4c", 0.1895, 0.3362, 0.1089], ["O", "4c", 0.188, 0.3354, 0.392], ["O", "4c", 0.1889, 0.9888, 0.8917], ["O", "4c", 0.1972, 0.9887, 0.6077], ["O", "4c", 0.2514, 0.6189, 0.2497], ["O", "4c", 0.2478, 0.706, 0.7515]], "relaxed_in": "r²SCAN+U (U = 2.5 eV on Fe)", "starting_structure": "a calculated one from the Materials Project", "slab": {"atoms": 174, "thickness_A": 18.9, "surface_cell": {"a": 9.86, "b": 13.5, "gamma": 69.1}}}, "values": {"mean_surface_energy_J_per_m2": null, "ionisation_energy_eV": null, "electron_affinity_eV": null}, "ground_state": {"method": "r²SCAN+U", "program": "dft", "energy_above_hull_meV_per_atom": 3, "magnetic_order": "ferromagnetic", "kind_of_order_is_decided_in_this_method": false}, "notes_on_the_results": {"notes": ["Those differ slightly, which adds to the error of any difference between the runs, and can by itself fail a check.", "The slab, or the cell that it's set against, may not have kept the crystal's state of spins and orbitals, since the slab has under a quarter of that cell's gap. More than 3.5 Å below the face, neighbouring atoms move 0.6 Å against each other as the slab relaxes, so it may no longer be a piece of this crystal. So its figures are unreliable, and none is given as a value.", "In the slab's middle, the orbitals that have a U started from the crystal's own filling. Near its faces they went on from a thinner slab's, which had started from that too. The free atoms were slightly shaken. Some or all of the outer Fe ions ended in another filling than the crystal's. The outer ions' other fillings weren't searched, and one may lie lower.", "The remaining notes are on the crystal's structure and ground state.", "The magnetic order is undecided, since the lowest states are too close to rank with confidence. The spins lie 9.4 Å or more apart and hardly couple, so they would be paramagnetic at all but the lowest temperatures."], "on_the_method": {"known_error": "None applies, since it gives no value."}}, "run_times": {"this_property": ["The learned potential PET-OMat, first guess at the structure, which DFT may not use (58 atoms): 18 s on 4 vCPUs (AMD EPYC).", "The learned potential PET-OMat, screening and relaxations of candidate slabs, 10 runs: from 7 s (at most 96 atoms) to 21 min (at most 200 atoms, 12 faces) on 16 vCPUs, summing to 40 min.", "r²SCAN+U single point, 20 runs (spin-polarised): from 21 s (58 atoms, 3×3×3 k-mesh) to 69 min (290 atoms, 6 k-points, cell with vacuum) on 16 vCPUs, summing to 3.3 h.", "r²SCAN+U single point, 6 runs (spin-polarised, cell with vacuum): from 19 min (174 atoms, 24 k-points) to 2.6 h (290 atoms, 24 k-points) on 32 vCPUs, summing to 5.7 h.", "r²SCAN+U relaxation in a fixed cell, with its SCF unconverged (174 atoms, 2 k-points, spin-polarised, cell with vacuum, 5 steps): 64 min on 32 vCPUs (Intel Xeon).", "r²SCAN+U relaxation in a fixed cell (174 atoms, 2 k-points, spin-polarised, cell with vacuum, 24 steps): 7.8 h on 32 vCPUs (Intel Xeon).", "r²SCAN+U relaxation in a fixed cell, 5 runs (spin-polarised): from 64 s (58 atoms, 24 k-points, 5 steps) to 8.2 min (174 atoms, 6 k-points, cell with vacuum, 11 steps) on 16 vCPUs, summing to 19 min.", "r²SCAN+U single point, with its SCF unconverged, 2 runs (290 atoms, 6 k-points, spin-polarised, cell with vacuum): 2.1 to 2.9 h each on 32 vCPUs (Intel Xeon).", "r²SCAN+U single point, out of memory (290 atoms, 6 k-points, spin-polarised, cell with vacuum): 53 s on 32 vCPUs (Intel Xeon).", "r²SCAN+U single point with band energies, 3 runs (spin-polarised): from 22 s (58 atoms, 12 k-points, bands at 1 k-point) to 14 min (174 atoms, 9 k-points, bands at 14 k-points, cell with vacuum) on 16 vCPUs (Intel Xeon), summing to 15 min.", "HSE06 single point with band energies (58 atoms, 8 k-points, bands at 1 k-point, spin-polarised): 2.1 min on 32 vCPUs (Intel Xeon).", "Together these used 705 vCPU-hours.", "These runs were for 7 cuts of its faces together."]}}